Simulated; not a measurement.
{"formula": "Mg2InAl", "space_group": "Pmmm", "property": "Bader charges", "method": {"name": "r²SCAN, with Bader's analysis of the density", "program": "our DFT code", "known_error": "In our tests on over 100 crystals, our DFT code's and VASP's mean charges of an element differed by 0.01 e in the median, and by about 0.3 e at most, in perchlorates, where our DFT code's match a calculation with all the electrons."}, "notes": ["A Bader charge is not an oxidation state: in a salt it's usually smaller, and in an alloy it also counts how the atoms share the space.", "Our own script averages the atoms' charges, and gives any maximum of the density on a bond between two like atoms of a non-metal or metalloid to those atoms.", "Electrons between the atoms, as in an electride, count as an atom's unless the density has a maximum there."], "values": {"mean_charges_e": {"Mg": 1.46, "In": -1.49, "Al": -1.43}, "mean_basin_volumes_Å3": {"Mg": 7.4, "In": 35.7, "Al": 32.4}}, "structure": {"cell": {"a": 3.105, "b": 4.307, "c": 6.202}, "sites": [["Mg", "2q", 0, 0, 0.2607], ["In", "1f", 0.5, 0.5, 0], ["Al", "1h", 0.5, 0.5, 0.5]], "relaxed_in": "r²SCAN", "starting_structure": "a calculated one from the Alexandria database"}, "ground_state": {"method": "r²SCAN", "program": "our DFT code", "energy_above_hull_meV_per_atom": 49, "magnetic_order": "none"}, "run_times": {"this_property": ["Our DFT code, r²SCAN single point with Bader charges (4 atoms, 2,574 k-points): 39 s on 4 vCPUs (Intel Xeon)."]}}